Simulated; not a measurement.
{"series": "Wet etching by H₂O₂, as an oxidant, with 3 further water molecules: A bond at a corner of a ten-atom cage cut from silicon and capped with H, as on a (111) face", "what_changes": "the centre's groups", "about": "These values are gathered from the members' own records, and the series may have further members that aren't given here. A pair of members is compared in the methods that have both. The methods disagree on it if two put it in opposite orders, each by more than any stated margin, and it's otherwise too close to tell if one is within that margin. Signs are counted likewise. A percentage is null where the mean size is within the margin. Agreement between methods doesn't show that they're right.", "quantities": [{"quantity": "the free-energy barrier at 25 °C, in kJ/mol, as the largest rise from the separate reactants, their complex or an intermediate", "methods_and_checks": ["Each cluster is a free molecule, whose name gives the bond that breaks after a dash, or as atoms 1 and 2 of its SMILES, and one step's rate isn't a film's etch rate. The functionals' values are def2-TZVPD single points by PySCF 2.15.1, in SMD water unless another continuum is named, on B3LYP-D4's structures, which a learned potential proposed, and with B3LYP-D4's vibrations. Any CCSD(T) is Psi4 1.11's DLPNO, with MP2's correction to the basis limit and ωB97M-V's solvation. The separate reactants are the cluster alone, and the etchant with its waters, each at 1 mol/L but for water, which is pure. Every method's barrier is along the path whose top is the lowest found by ωB97M-V, though it may start from a minimum beside that path, and every method's highest free energy is on that same path, which needn't be the lowest by the other methods. These calculations missed their check against measurements. ωB97M-V's barriers are 13 kJ/mol (17%) off on average for molecules in water, and order 49 of 53 clearly different pairs rightly, but its differences are about as far off as the measured ones are large. Against films' etch rates it's 27 kJ/mol (30%) off for Si, Ge and their compounds, and 44 (54%) too low for metals' oxides. It orders only 24 of 35 clear pairs of films rightly, and wrongly makes nitride faster than silica in dilute HF, and Ge slower than Si in H₂O₂.", "In our oxidations by peroxides, ωB97M-V is on average 14 kJ/mol (about 12% of the barrier) above CCSD(T) at 100 highest saddles whose O–O is over 1.7 Å, by up to 49, but on average level with it at 292 shorter ones. So a barrier with a long O–O is probably too high, and its choice between two mechanisms with unlike O–O lengths is unreliable.", "The products' complex is the lowest oxidised form that was found, which may lie further steps beyond the last saddle."], "members": [{"member": "SiH–Si at a corner of a ten-atom cage cut from silicon and capped with H, as on a (111) face", "note": "Oxidation in one step.", "ωB97M-V": 120.9, "PBE0-D3(BJ)": 118.7, "r²SCAN-D4": 95.1, "LC-ωPBE-D3(BJ)": 139.3, "ωB97M-V in C-PCM": 130.4}, {"member": "Si(OH)–Si at a corner of a ten-atom cage cut from silicon and capped with H, as on a (111) face", "note": "Oxidation in several steps.", "ωB97M-V": 92.4, "PBE0-D3(BJ)": 88.4, "r²SCAN-D4": 73.8, "LC-ωPBE-D3(BJ)": 111.9, "ωB97M-V in C-PCM": 100.2}, {"member": "SiF–Si at a corner of a ten-atom cage cut from silicon and capped with H, as on a (111) face", "note": "Oxidation in several steps.", "ωB97M-V": 87.4, "PBE0-D3(BJ)": 74.0, "r²SCAN-D4": 54.1, "LC-ωPBE-D3(BJ)": 105.4, "ωB97M-V in C-PCM": 96.6}], "agreement": {"margin": 4.0, "all methods": {"on_each_member's_sign": {"agree": 3, "disagree": 0}, "on_each_pair's_order": {"agree": 2, "disagree": 0, "too_close_to_tell": 1}}, "PBE0-D3(BJ) against ωB97M-V": {"on_each_member's_sign": {"agree": 3, "disagree": 0}, "on_each_pair's_order": {"agree": 3, "disagree": 0}, "mean_difference": -6.53, "mean_absolute_difference_as_percent_of_the_mean_size": 6.5, "mean_absolute_difference_in_changes_between_members_as_percent_of_their_mean_size": 33.4}, "r²SCAN-D4 against ωB97M-V": {"on_each_member's_sign": {"agree": 3, "disagree": 0}, "on_each_pair's_order": {"agree": 3, "disagree": 0}, "mean_difference": -25.9, "mean_absolute_difference_as_percent_of_the_mean_size": 25.8, "mean_absolute_difference_in_changes_between_members_as_percent_of_their_mean_size": 43.9}, "LC-ωPBE-D3(BJ) against ωB97M-V": {"on_each_member's_sign": {"agree": 3, "disagree": 0}, "on_each_pair's_order": {"agree": 3, "disagree": 0}, "mean_difference": 18.6, "mean_absolute_difference_as_percent_of_the_mean_size": 18.6, "mean_absolute_difference_in_changes_between_members_as_percent_of_their_mean_size": 4.5}, "ωB97M-V in C-PCM against ωB97M-V": {"on_each_member's_sign": {"agree": 3, "disagree": 0}, "on_each_pair's_order": {"agree": 2, "disagree": 0, "too_close_to_tell": 1}, "mean_difference": 8.83, "mean_absolute_difference_as_percent_of_the_mean_size": 8.8, "mean_absolute_difference_in_changes_between_members_as_percent_of_their_mean_size": 5.1}}}, {"quantity": "the path's highest free energy above the separate reactants at 25 °C, in kJ/mol", "methods_and_checks": ["Each cluster is a free molecule, whose name gives the bond that breaks after a dash, or as atoms 1 and 2 of its SMILES, and one step's rate isn't a film's etch rate. The functionals' values are def2-TZVPD single points by PySCF 2.15.1, in SMD water unless another continuum is named, on B3LYP-D4's structures, which a learned potential proposed, and with B3LYP-D4's vibrations. Any CCSD(T) is Psi4 1.11's DLPNO, with MP2's correction to the basis limit and ωB97M-V's solvation. The separate reactants are the cluster alone, and the etchant with its waters, each at 1 mol/L but for water, which is pure. Every method's barrier is along the path whose top is the lowest found by ωB97M-V, though it may start from a minimum beside that path, and every method's highest free energy is on that same path, which needn't be the lowest by the other methods. These calculations missed their check against measurements. ωB97M-V's barriers are 13 kJ/mol (17%) off on average for molecules in water, and order 49 of 53 clearly different pairs rightly, but its differences are about as far off as the measured ones are large. Against films' etch rates it's 27 kJ/mol (30%) off for Si, Ge and their compounds, and 44 (54%) too low for metals' oxides. It orders only 24 of 35 clear pairs of films rightly, and wrongly makes nitride faster than silica in dilute HF, and Ge slower than Si in H₂O₂.", "In our oxidations by peroxides, ωB97M-V is on average 14 kJ/mol (about 12% of the barrier) above CCSD(T) at 100 highest saddles whose O–O is over 1.7 Å, by up to 49, but on average level with it at 292 shorter ones. So a barrier with a long O–O is probably too high, and its choice between two mechanisms with unlike O–O lengths is unreliable.", "The products' complex is the lowest oxidised form that was found, which may lie further steps beyond the last saddle."], "members": [{"member": "SiH–Si at a corner of a ten-atom cage cut from silicon and capped with H, as on a (111) face", "ωB97M-V": 120.9, "PBE0-D3(BJ)": 118.7, "r²SCAN-D4": 95.1, "LC-ωPBE-D3(BJ)": 139.3, "ωB97M-V in C-PCM": 130.4}, {"member": "Si(OH)–Si at a corner of a ten-atom cage cut from silicon and capped with H, as on a (111) face", "ωB97M-V": 92.4, "PBE0-D3(BJ)": 88.4, "r²SCAN-D4": 73.8, "LC-ωPBE-D3(BJ)": 111.9, "ωB97M-V in C-PCM": 100.2}, {"member": "SiF–Si at a corner of a ten-atom cage cut from silicon and capped with H, as on a (111) face", "ωB97M-V": 87.4, "PBE0-D3(BJ)": 74.0, "r²SCAN-D4": 54.1, "LC-ωPBE-D3(BJ)": 105.4, "ωB97M-V in C-PCM": 96.6}], "agreement": {"margin": 4.0, "all methods": {"on_each_member's_sign": {"agree": 3, "disagree": 0}, "on_each_pair's_order": {"agree": 2, "disagree": 0, "too_close_to_tell": 1}}, "PBE0-D3(BJ) against ωB97M-V": {"on_each_member's_sign": {"agree": 3, "disagree": 0}, "on_each_pair's_order": {"agree": 3, "disagree": 0}, "mean_difference": -6.53, "mean_absolute_difference_as_percent_of_the_mean_size": 6.5, "mean_absolute_difference_in_changes_between_members_as_percent_of_their_mean_size": 33.4}, "r²SCAN-D4 against ωB97M-V": {"on_each_member's_sign": {"agree": 3, "disagree": 0}, "on_each_pair's_order": {"agree": 3, "disagree": 0}, "mean_difference": -25.9, "mean_absolute_difference_as_percent_of_the_mean_size": 25.8, "mean_absolute_difference_in_changes_between_members_as_percent_of_their_mean_size": 43.9}, "LC-ωPBE-D3(BJ) against ωB97M-V": {"on_each_member's_sign": {"agree": 3, "disagree": 0}, "on_each_pair's_order": {"agree": 3, "disagree": 0}, "mean_difference": 18.6, "mean_absolute_difference_as_percent_of_the_mean_size": 18.6, "mean_absolute_difference_in_changes_between_members_as_percent_of_their_mean_size": 4.5}, "ωB97M-V in C-PCM against ωB97M-V": {"on_each_member's_sign": {"agree": 3, "disagree": 0}, "on_each_pair's_order": {"agree": 2, "disagree": 0, "too_close_to_tell": 1}, "mean_difference": 8.83, "mean_absolute_difference_as_percent_of_the_mean_size": 8.8, "mean_absolute_difference_in_changes_between_members_as_percent_of_their_mean_size": 5.1}}}, {"quantity": "the free energy of the whole reaction with the neutral reagent, between separate molecules with no explicit water at 25 °C, in kJ/mol", "methods_and_checks": ["Each cluster is a free molecule, whose name gives the bond that breaks after a dash, or as atoms 1 and 2 of its SMILES, and one step's rate isn't a film's etch rate. The functionals' values are def2-TZVPD single points by PySCF 2.15.1, in SMD water unless another continuum is named, on B3LYP-D4's structures, which a learned potential proposed, and with B3LYP-D4's vibrations. Any CCSD(T) is Psi4 1.11's DLPNO, with MP2's correction to the basis limit and ωB97M-V's solvation. The separate reactants are the cluster alone, and the etchant with its waters, each at 1 mol/L but for water, which is pure.", "Against eight measured equilibria, ωB97M-V's net reactions are 28 kJ/mol (109%) too favourable for the four in which HF replaces a borate's OH, and 6 (47%) off on average for the rest."], "members": [{"member": "SiH–Si at a corner of a ten-atom cage cut from silicon and capped with H, as on a (111) face", "ωB97M-V": -463.4, "PBE0-D3(BJ)": -438.4, "r²SCAN-D4": -453.0, "LC-ωPBE-D3(BJ)": -452.1, "CCSD(T)": -468.3, "ωB97M-V in C-PCM": -465.5}, {"member": "Si(OH)–Si at a corner of a ten-atom cage cut from silicon and capped with H, as on a (111) face", "ωB97M-V": -499.2, "PBE0-D3(BJ)": -472.6, "r²SCAN-D4": -487.7, "LC-ωPBE-D3(BJ)": -488.0, "CCSD(T)": -504.8, "ωB97M-V in C-PCM": -501.5}, {"member": "SiF–Si at a corner of a ten-atom cage cut from silicon and capped with H, as on a (111) face", "ωB97M-V": -499.6, "PBE0-D3(BJ)": -473.5, "r²SCAN-D4": -488.8, "LC-ωPBE-D3(BJ)": -488.4, "CCSD(T)": -505.9, "ωB97M-V in C-PCM": -501.8}], "agreement": {"margin": 4.0, "all methods": {"on_each_member's_sign": {"agree": 3, "disagree": 0}, "on_each_pair's_order": {"agree": 2, "disagree": 0, "too_close_to_tell": 1}}, "PBE0-D3(BJ) against ωB97M-V": {"on_each_member's_sign": {"agree": 3, "disagree": 0}, "on_each_pair's_order": {"agree": 2, "disagree": 0, "too_close_to_tell": 1}, "mean_difference": 25.9, "mean_absolute_difference_as_percent_of_the_mean_size": 5.3, "mean_absolute_difference_in_changes_between_members_as_percent_of_their_mean_size": 4.4}, "r²SCAN-D4 against ωB97M-V": {"on_each_member's_sign": {"agree": 3, "disagree": 0}, "on_each_pair's_order": {"agree": 2, "disagree": 0, "too_close_to_tell": 1}, "mean_difference": 10.9, "mean_absolute_difference_as_percent_of_the_mean_size": 2.2, "mean_absolute_difference_in_changes_between_members_as_percent_of_their_mean_size": 3.0}, "LC-ωPBE-D3(BJ) against ωB97M-V": {"on_each_member's_sign": {"agree": 3, "disagree": 0}, "on_each_pair's_order": {"agree": 2, "disagree": 0, "too_close_to_tell": 1}, "mean_difference": 11.2, "mean_absolute_difference_as_percent_of_the_mean_size": 2.3, "mean_absolute_difference_in_changes_between_members_as_percent_of_their_mean_size": 0.3}, "CCSD(T) against ωB97M-V": {"on_each_member's_sign": {"agree": 3, "disagree": 0}, "on_each_pair's_order": {"agree": 2, "disagree": 0, "too_close_to_tell": 1}, "mean_difference": -5.6, "mean_absolute_difference_as_percent_of_the_mean_size": 1.1, "mean_absolute_difference_in_changes_between_members_as_percent_of_their_mean_size": 3.9}, "ωB97M-V in C-PCM against ωB97M-V": {"on_each_member's_sign": {"agree": 3, "disagree": 0}, "on_each_pair's_order": {"agree": 2, "disagree": 0, "too_close_to_tell": 1}, "mean_difference": -2.2, "mean_absolute_difference_as_percent_of_the_mean_size": 0.5, "mean_absolute_difference_in_changes_between_members_as_percent_of_their_mean_size": 0.6}}}]}